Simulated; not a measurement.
{"formula": "K3B6O10Cl", "space_group": "R3m", "property": "the gap's shift by zero-point motion and by warming, and its slope", "method": {"name": "the gap with temperature, starting from the crystal as relaxed in r²SCAN", "program": "VASP 6.6.1; our DFT code; the learned potential PET-OMAD", "settings": {"functional": "r2SCAN"}, "run_in": "r²SCAN", "in_general": "Second-order perturbation theory (Allen, Heine and Cardona, non-adiabatic) shifts the ground state's band edges by PBEsol's or r²SCAN's harmonic phonons, corrected for long polar waves. Thermal expansion comes from a learned potential, which relaxes the crystal itself, and its effect from the ground state's method. Anharmonicity, spin–orbit coupling and excitons are omitted. PBE's zero-point shifts mostly lie within 25% of measured ones (Miglio and others, 2020), and slopes are usually too gentle. A run that names no functional takes r²SCAN where the tool allows that for the crystal, and otherwise PBEsol. In our tests on 15 crystals, r²SCAN's zero-point shifts were 40% over measured ones at the median. PBEsol's shifts are ABINIT's or Quantum ESPRESSO 7.5's, with our own pseudopotentials. r²SCAN's are VASP's, from displaced supercells. Our scripts join the sums and work out α, the expansion, supercells' force constants and, outside ABINIT, the longest waves."}, "structure": {"cell": {"a": 10.073, "c": 8.86}, "sites": [["K", "9b", 0.1538, 0.8462, 0], ["B", "9b", 0.1506, 0.8494, 0.5538], ["B", "9b", 0.246, 0.754, 0.3354], ["O", "3a", 0, 0, 0.6601], ["O", "9b", 0.2228, 0.7772, 0.4925], ["O", "18c", 0.0994, 0.4319, 0.257], ["Cl", "3a", 0, 0, 0.2098]], "relaxed_in": "r²SCAN", "starting_structure": "a measured one from the Crystallography Open Database"}, "values": {"zero-point_shift_of_the_gap_with_r²SCAN's_phonons_in_meV": null, "shift_of_the_gap_at_300_K_from_the_static_crystal's_with_r²SCAN's_phonons_in_meV": null, "change_of_the_gap_with_temperature_near_300_K_with_r²SCAN's_phonons_in_meV/K": null, "change_of_the_gap_with_temperature_near_300_K_at_a_fixed_lattice_with_r²SCAN's_phonons_in_meV/K": -2.699, "zero-point_shift_of_the_gap_at_a_fixed_lattice_with_r²SCAN's_phonons_in_meV": -715, "shift_of_the_gap_at_300_K_at_a_fixed_lattice_with_r²SCAN's_phonons_in_meV": -1333, "band_gap_at_300_K_with_r²SCAN's_phonons_in_eV": null, "Fröhlich_coupling_α_of_the_more_strongly_coupled_carrier_with_r²SCAN's_phonons": 17.8}, "notes_on_the_results": {"notes": ["The gap with temperature, by the non-adiabatic theory of Allen, Heine and Cardona in VASP, with r²SCAN's electrons and harmonic phonons in the ground state's own cell. Between the ground state's band edges this calculation has a gap of 6.10 eV.", "At a fixed lattice, zero-point motion moves the valence edge (at Γ) by +479 meV and the conduction edge (at Γ) by −237, and so the gap by −715. At 300 K these are +1013, −320 and −1333 meV.", "For comparison, the long-range field of polar phonons alone would bind a hole by 1001 meV (α = 18, with ⟨√m⟩² = 19 electron masses), and an electron by 169 meV (α = 3, with ⟨√m⟩² = 0.54 electron masses). That is Fröhlich's αħω, with ε∞ = 2.4, ε₀ = 5.5 and a mean polar phonon of 56 meV. The Born charges and ε∞ are by perturbation theory in our DFT code, with r²SCAN.", "The phonons' mean energy is 72 meV. The atoms' root mean square displacements along one axis at 0 and 300 K are, in pm: B 5.3 and 8.3; O 5.7 and 9.9; Cl 7.2 and 16.0; K 6.2 and 13.3.", "The thermal expansion is left out, since in the learned potential PET-OMAD, which relaxes the structure in place of DFT, some modes change so steeply with strain that the approximation fails by 300 K, as it does near a soft mode or in a very anharmonic crystal. Taken at face value it gives a mean linear coefficient of −18.7 × 10⁻⁶/K.", "Without the expansion there are no totals. At a fixed lattice, the gap changes by −2.699 meV/K near 300 K.", "The phonons were calculated in one supercell, of 60 atoms and with one wave vector for its electrons, and interpolated to a mesh of 12×12×12, with a correction for longer polar waves. Halving that mesh moves the shifts at 0 and 300 K by 26 and 4 meV, and the slope by 0.09 meV/K. A hole couples so strongly that it may well trap itself, which this theory leaves out. The sum's broadening, of 20 meV, makes the polar phonons' part of the slope a tenth or two too steep. The interpolation has the atoms' dipoles but not their quadrupoles, which overstates the piezoelectric coupling to sound, and can steepen the gap's fall by a few hundredths of a meV/K."]}, "run_times": {"this_calculation": ["Our DFT code, r²SCAN single point (20 atoms, 54 k-points): 7 s on 4 vCPUs (AMD EPYC).", "Our DFT code, r²SCAN DFPT permittivity and Born charges with their ground state (20 atoms, 54 k-points, 54-point k-mesh for the density and further k-points of its own for the field's response): 10 s on 16 vCPUs (AMD EPYC).", "The learned potential PET-OMAD, relaxation, and quasi-harmonic phonons in supercells (20-atom unit cell): 3.0 min on 4 vCPUs (Intel Xeon)."]}}